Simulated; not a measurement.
{"material": "Two layers of HfS₂, antiparallel, at +2% biaxial strain", "series": ["Two layers of HfS₂, antiparallel: the biaxial strain changes"], "method": "Plane-wave PAW DFT in VASP, with static nuclei and a dipole correction, for a free-standing stack. It's relaxed in r²SCAN+rVV10 at 380 eV and 12×12 k-points, and again in each of rev-vdW-DF2, optB86b-vdW and LDA, on that method's own lattice. The lattice is the lone layer's, with the stated strain (positive is tensile). HSE06-D3(BJ) gives single points on the r²SCAN+rVV10 structures, at 350 eV and 9×9 k-points. Levels are generalised Kohn–Sham ones, on the mesh and the lines of symmetry, or for HSE06 on its mesh and at the main method's edges and valleys. Spin–orbit coupling is left out unless it's named, and starts with spin were tried in r²SCAN+rVV10. Each layer's type of structure is assumed, and it may never have been made in that form. The whole upper layer is shifted along the cell's long diagonal, and at each shift only its mean place in the plane is held. Each stacking keeps its symmetry, which in the hollows is threefold. Barriers and stresses are read from a Fourier series through those energies and slopes. Real bilayers switch by moving their walls, so the barrier gives no coercive field. The FFT grids are set by hand, so that compared runs share them, and VASP warns wherever one is under its accurate size.", "definitions": "In the eclipsed stacking the facing anions lie over each other, and the hollow ones are a third and two thirds of the cell's long diagonal from it. A stacking's letters are its planes' sites from the bottom, with capitals for the anions and a space between layers. Two layers are parallel if the sites run the same way from the first plane of each to its second. The binding energy is against the layers alone on the same lattice, per area of one interface, and a spacing is between the facing planes of atoms. The potential's step is the electrostatic potential in the vacuum above less that below, and so is positive where the dipole points up. An electron's vacuum level is that much higher below than above. The polarisation is the dipole per area, which is ε₀ times the step. The moved electrons are those that cross the middle of a gap as the layers are put together.", "known_errors": ["Against measurements, r²SCAN+rVV10's mean absolute error, as a share of their mean, is 16% for the steps of BN's and four dichalcogenides' parallel stacks of 2 to 6 layers (chiefly Wang et al., arXiv:2108.07659, and Cao et al., arXiv:2407.20303; 14 values, mostly too low; 18% in changes between like cases, with 13 of 16 the right way; mark met); 2.8% for a BN bilayer's steps up to 1.7 GPa (arXiv:2609.30491; 5 values, mostly too high; 13% in changes between like cases, with 10 of 10 the right way; mark met); 6% for the splittings at K between the layers of WSe₂ (2 values; 36% in changes between like cases, with 1 of 1 the right way; mark met); 7% for bilayers' shear modes (10 values, mostly too low; 29% in changes between like cases, with 4 of 4 the right way; mark met); 6% for their breathing modes (7 values, mostly too low; 48% in changes between like cases, with 5 of 5 the right way; mark met); 51% for a shear wall's width in WS₂ (Weston et al., arXiv:1911.12664, who don't define it; 1 value, too high; mark missed); 0.3% for hexagonal layers' lattice constants, against their bulk crystals' (11 values, mostly too high; 2.2% in changes between like cases, with 53 of 53 the right way; mark met); 1.6% for the distances between layers' middles, against their bulk crystals' (13 values, mostly too high; 3.4% in changes between like cases, with 67 of 67 the right way; mark met). The marks are our own, and were set beforehand.", "Barriers and binding energies weren't checked against measurements. In an early sample of these bilayers, the bridge's energy differs from the RPA's by 6% (40 cases, and 30% at worst) in r²SCAN+rVV10, and by 77% (40 cases, mostly above, and 124% at worst) in HSE06-D3(BJ). Neither the RPA nor HSE06-D3(BJ) has its own spacings, on which that energy depends steeply.", "The LDA has no long-range dispersion. Its binding energies in an early sample of bilayers differ from r²SCAN+rVV10's by 34% (144 cases, mostly below, and 50% at worst).", "In an early sample, Quantum ESPRESSO differs from VASP by 7% (47 cases, mostly below, and at worst −9.9 against +1.9 mV) in the step, and 11% (56 cases, mostly below, and 18% at worst) in the bridge's energy. Each such percentage is the sum of the differences' sizes over the sum of the values'. A later case can differ by more than the sample's worst.", "A Janus layer's own step differs between the codes through Quantum ESPRESSO's potentials, which were made for PBE. In one MoSSe layer its step is 11% under VASP's with PseudoDojo's and 5% over with SG15's, while harder potentials move VASP's by under 2%.", "Band edges and gaps weren't checked against measurements. These methods' gaps, HSE06's included, are usually under a free layer's quasiparticle gap."], "layers_from_the_bottom": [{"layer": "HfS₂", "structure": "octahedral (T)", "r²SCAN+rVV10": {"own_lattice_constant_A": 3.627, "strain_percent": 2.0, "size_of_its_own_step_V": 0.0}}], "symmetry": "The two hollow stackings are each other's mirror images, with the same energy and opposite dipoles. So only the first is listed, and the bridge and the eclipsed stacking have no vertical dipole.", "lattice_constant_A": {"r²SCAN+rVV10": 3.7, "rev-vdW-DF2": 3.689, "optB86b-vdW": 3.685, "LDA": 3.636}, "binding_energy_in_the_lower_hollow_meV_per_A2": {"r²SCAN+rVV10": 15.57, "LDA": 9.97}, "stackings": {"first hollow": {"sites": "AbC AcB", "spacing_A": {"r²SCAN+rVV10": 3.096, "rev-vdW-DF2": 3.03, "optB86b-vdW": 3.032, "LDA": 2.901}, "potential's_step_mV": {"r²SCAN+rVV10": 15.5, "rev-vdW-DF2": 26.1, "optB86b-vdW": 25.7, "LDA": 40.8, "HSE06-D3(BJ)": 8.4}, "upward_force_left_on_the_upper_layer_eV_per_A_per_cell": {"HSE06-D3(BJ)": -0.097}, "electrons_moved_up_1e12_per_cm2": {"r²SCAN+rVV10": [-0.38]}, "rise_of_the_mean_potential_at_the_atoms_between_the_layers_mV": {"r²SCAN+rVV10": 9.9, "rev-vdW-DF2": 19.5, "rev-vdW-DF2 with spin–orbit coupling": 19.7, "optB86b-vdW": 19.3, "LDA": 30.3, "HSE06": 3.7}, "shear_mode_of_rigid_layers_per_cm": {"r²SCAN+rVV10": 13.5, "rev-vdW-DF2": 13.4, "optB86b-vdW": 13.5, "LDA": 13.1}, "breathing_mode_of_rigid_layers_per_cm": {"r²SCAN+rVV10": 30.4, "rev-vdW-DF2": 31.0, "optB86b-vdW": 31.0, "LDA": 32.2}, "gap_eV": {"r²SCAN+rVV10": 1.8, "rev-vdW-DF2": 1.348, "rev-vdW-DF2 with spin–orbit coupling": 1.267, "optB86b-vdW": 1.351, "LDA": 1.132, "HSE06": 2.285}, "valence_and_conduction_edges_against_the_vacuum_above_eV": {"r²SCAN+rVV10": [-6.834, -5.034], "rev-vdW-DF2": [-6.616, -5.268], "rev-vdW-DF2 with spin–orbit coupling": [-6.54, -5.273], "optB86b-vdW": [-6.58, -5.229], "LDA": [-6.496, -5.364], "HSE06": [-7.14, -4.855]}, "their_places": {"r²SCAN+rVV10": ["Γ, with 57% and 43% on the layers from the bottom", "M, with 38% and 62% on the layers from the bottom"], "rev-vdW-DF2 with spin–orbit coupling": ["Γ, with 62% and 38% on the layers from the bottom", "M, with 32% and 68% on the layers from the bottom"], "HSE06": ["Γ, with 53% and 47% on the layers from the bottom", "M, with 48% and 52% on the layers from the bottom"]}}, "bridge": {"sites": "midway between the hollows", "energy_over_the_first_hollow_meV_per_cell": {"r²SCAN+rVV10": 12.45, "LDA": 10.93, "HSE06-D3(BJ)": 19.03}, "spacing_A": {"r²SCAN+rVV10": 3.183, "LDA": 2.99}, "upward_force_left_on_the_upper_layer_eV_per_A_per_cell": {"HSE06-D3(BJ)": -0.094}}, "eclipsed": {"sites": "AbC CbA", "energy_over_the_first_hollow_meV_per_cell": {"r²SCAN+rVV10": 63.1, "optB86b-vdW": 61.69, "LDA": 46.98, "HSE06-D3(BJ)": 98.06}, "spacing_A": {"r²SCAN+rVV10": 3.616, "rev-vdW-DF2": 3.515, "optB86b-vdW": 3.516, "LDA": 3.388}, "upward_force_left_on_the_upper_layer_eV_per_A_per_cell": {"HSE06-D3(BJ)": -0.087}}}, "sliding_between_the_hollows": {"change_in_the_step_from_the_first_to_the_second_mV": {"r²SCAN+rVV10": -31.0, "rev-vdW-DF2": -52.3, "optB86b-vdW": -51.4, "LDA": -81.7, "HSE06-D3(BJ)": -16.8}, "half_the_change_in_polarisation_pC_per_m": {"r²SCAN+rVV10": 0.137, "rev-vdW-DF2": 0.231, "optB86b-vdW": 0.228, "LDA": 0.362, "HSE06-D3(BJ)": 0.074}, "methods_agree_on_that_change's_sign": "yes", "barrier_from_the_lower_hollow_meV_per_cell": {"r²SCAN+rVV10": 12.45, "LDA": 10.93}, "barrier_from_the_lower_hollow_meV_per_A2": {"r²SCAN+rVV10": 1.05, "LDA": 0.955}, "largest_shear_stress_out_of_the_lower_hollow_MPa": {"r²SCAN+rVV10": 247.0, "optB86b-vdW": 247.0, "LDA": 231.0}}, "lone_wall_between_opposite_domains": {"model": "These are worked out from each method's sliding curve and the layer's stiffness, by the continuum Frenkel–Kontorova model of two flat sheets that share the strain, and not from a cell with a wall in it. A shear wall runs along the slip, and a tensile one across it. The width is the slip over its steepest gradient.", "layer's_C11_and_C12_N_per_m": {"r²SCAN+rVV10": [80.5, 11.4], "rev-vdW-DF2": [74.4, 10.0], "optB86b-vdW": [75.0, 10.4], "LDA": [76.9, 10.2]}, "shear_wall's_energy_eV_per_nm": {"r²SCAN+rVV10": 0.677, "rev-vdW-DF2": 0.648, "optB86b-vdW": 0.649, "LDA": 0.627}, "shear_wall's_width_nm": {"r²SCAN+rVV10": 4.84, "rev-vdW-DF2": 4.68, "optB86b-vdW": 4.67, "LDA": 4.9}, "tensile_wall's_energy_eV_per_nm": {"r²SCAN+rVV10": 1.033, "rev-vdW-DF2": 0.985, "optB86b-vdW": 0.989, "LDA": 0.952}, "tensile_wall's_width_nm": {"r²SCAN+rVV10": 7.39, "rev-vdW-DF2": 7.11, "optB86b-vdW": 7.11, "LDA": 7.44}}, "r²SCAN+rVV10_along_the_long_diagonal": {"shift_from_the_eclipsed_stacking_A": [0.0, 1.068, 2.136, 2.67, 3.204], "energy_meV_per_cell": [63.1, 38.31, 0.0, 7.03, 12.45], "spacing_A": [3.616, 3.384, 3.096, 3.143, 3.183], "potential's_step_mV": [0.0, 4.9, 15.5, 11.6, 0.0]}, "second_code": {"method": "rev-vdW-DF2 in Quantum ESPRESSO, with PseudoDojo's norm-conserving potentials at 90 Ry, on VASP's structures", "bridge's_energy_over_the_first_hollow_meV_per_cell": {"Quantum ESPRESSO": 11.93}, "first_hollow's_step_mV": {"VASP": 26.1, "Quantum ESPRESSO": 25.6}}, "r²SCAN+rVV10_structure_in_the_first_hollow": {"cell_A": [[3.2039, -1.8498, 0.0], [3.2039, 1.8498, 0.0], [0.0, 0.0, 23.0]], "fractional_positions": {"S": "0.0000 0.0000 0.3105; 0.6667 0.6667 0.4327; 0.0000 0.0000 0.5673; 0.3333 0.3333 0.6895", "Hf": "0.3333 0.3333 0.3716; 0.6667 0.6667 0.6284"}}, "run_times": ["rev-vdW-DF2 single point in Quantum ESPRESSO, 2 runs (6 atoms): 174 to 205 s each on 16 vCPUs (AMD EPYC)."]}